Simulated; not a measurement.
{"formula": "MnTaO3F", "space_group": "P-1", "property": "Bader charges", "method": {"name": "r²SCAN+U (U = 1.7 eV on Mn), with Bader's analysis of the density", "program": "our DFT code", "known_error": "In our tests on over 100 crystals, our DFT code's and VASP's mean charges of an element differed by 0.01 e in the median, and by about 0.3 e at most, in perchlorates, where our DFT code's match a calculation with all the electrons."}, "notes": ["Sites are numbered by element in the order of the structure's list, and are given only where an element's atoms differ by 0.05 e or more.", "A Bader charge is not an oxidation state: in a salt it's usually smaller, and in an alloy it also counts how the atoms share the space.", "Our own script averages the atoms' charges, and gives any maximum of the density on a bond between two like atoms of a non-metal or metalloid to those atoms.", "The values leave out spin–orbit coupling.", "The remaining notes are on the crystal's structure and ground state.", "In our tests on oxides of divalent Mn or Ni, the gap in r²SCAN with a U was mostly too narrow, by up to 1.8 eV.", "r²SCAN+U can choose the wrong magnetic order, or give one to a crystal that really has none."], "values": {"mean_charges_e": {"Mn": 1.61, "Ta": 2.98, "O": -1.26, "F": -0.81}, "charges_of_unlike_sites_e": {"O1": -1.32, "O2": -1.3, "O3": -1.16}, "mean_basin_volumes_Å3": {"Mn": 10.7, "Ta": 9.6, "O": 14.6, "F": 13.5}}, "structure": {"cell": {"a": 3.722, "b": 6.509, "c": 6.86, "alpha": 68.96, "beta": 89.99, "gamma": 90.02}, "sites": [["Mn", "2i", 0.2467, 0.3648, 0.2012], ["Ta", "2i", 0.2505, 0.1624, 0.7851], ["O", "2i", 0.2508, 0.4021, 0.8818], ["O", "2i", 0.2496, 0.9231, 0.1381], ["O", "2i", 0.2504, 0.2995, 0.509], ["F", "2i", 0.2506, 0.849, 0.7606]], "relaxed_in": "r²SCAN+U (U = 1.7 eV on Mn)", "starting_structure": "a calculated one from the Open Quantum Materials Database"}, "ground_state": {"method": "r²SCAN+U", "program": "our DFT code", "energy_above_hull_meV_per_atom": 44, "magnetic_order": "antiferromagnetic"}, "notes_on_the_results": {"notes": ["The remaining notes are on the crystal's structure and ground state.", "The crystal's structure is within 0.1 Å of space group P2_1/m."]}, "run_times": {"this_property": ["Our DFT code, r²SCAN+U single point with Bader charges (24 atoms, 150 k-points, spin-polarised): 51 s on 16 vCPUs (AMD EPYC)."]}}